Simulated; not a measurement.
{"fragment": "dmbd", "formula": "C6H10", "abbreviations": {"dmbd": "2,3-dimethylbutadiene, C6H10"}, "face": "Ru(10-11)", "about": "Part of a network of reactions for the thermal atomic layer deposition of Ru on itself. The slab was cut from the crystal at rev-vdW-DF2's lattice (a = 2.711, c = 4.276 Å), and is 6.5 Å thick, with its lowest 50% of atoms held. In rev-vdW-DF2 its surface energy is 10% above that of the lowest face that was tried, (0001). In rev-vdW-DF2's tests of this slab with Cl, CO and an adatom, a finer k-mesh than the energies' moved an energy of adsorption by up to 0.02 eV (1.0%), a wider cell (where the site was the same) by 0.008 eV (0.4%), and more held layers by 0.09 eV (4.8%), where the percentages are of those energies' mean size.", "method": "Plane-wave PAW DFT. rev-vdW-DF2 made the structures and vibrations, from starts that learned potentials proposed, and r²SCAN+rVV10, optB88-vdW and RPBE are single points on those structures. optB88-vdW is close kin to rev-vdW-DF2, so their agreement shows little, and RPBE has no dispersion, so it binds large fragments too weakly. A star marks what is adsorbed. Each fragment is alone in its cell on a clean face, where a film that grows is crowded and rough. Energies are electronic, with no zero-point energy unless they say so. The slab is Ru56, with its lowest 28 atoms held, in a cell of 0.93 nm² by 25 Å, with a dipole correction. Its k-mesh is 2×2 shifted for structures and 3×3 for energies, which are extrapolated from a Gaussian smearing of 0.2 eV. Each energy had a search for lower electronic states. rev-vdW-DF2's also tested for a magnet, and the other methods have spin only where it found one. Free molecules and solids were relaxed in rev-vdW-DF2 too, in cells and meshes of their own, and each method has one cutoff for them and the slab. Atoms count as bonded within 1.22 times the sum of their covalent radii plus 0.1 Å, and hollows of different stacking aren't told apart. Wavenumbers are with the slab held still, so by the reduced mass the stretch of a bond to one of its atoms is too low, by up to about half where that atom is much the lighter.", "search": "The learned potential PET-MAD relaxed 112 starts, which were made by docking it at random sites. It then tried 96 changes to the lowest. Another learned potential relaxed 144 more starts. DFT relaxed 5 of the proposed structures.", "known_errors": ["Against 9 binding energies of H, O and small molecules on Ru, Rh and Ir, derived from measurements, the mean absolute error was 0.33 eV (29% of the mean size) in rev-vdW-DF2, 0.49 (43%) in r²SCAN+rVV10, 0.33 (29%) in optB88-vdW and 0.29 (25%) in RPBE. In rev-vdW-DF2, all of them were too strong. RPBE's error is mostly that of NH₃ and two alkanes, which it binds too weakly or not at all. In rev-vdW-DF2, 7 differences between them of over 0.2 eV (0.61 on average) were 25% off, and 100% had the right sign. So rev-vdW-DF2 missed our pass mark (0.2 eV and 25%, with differences under 50% off and 85% right in sign). Trends between faces are barely tested. No measured case had a halogen, a precursor or a large ligand, or was on Mo or a compound.", "A random 75 early fragments were searched again, about three times as hard and from another seed. In rev-vdW-DF2 that found a state over 0.1 eV lower (3% of a mean formation energy) in 6 of them, by at most 0.8 eV. The larger ones among them had had about 50 to 65 starts on PET-MAD, where later ones have 112."], "first_starts_that_became_something_else_on_PET-MAD": {"CH3C(CH)C(CH2)CH3* + H*": 2}, "adsorption_energy_eV": {"reaction": "dmbd(g) → dmbd*", "rev-vdW-DF2": -2.74, "r²SCAN+rVV10": -3.13, "optB88-vdW": -2.61, "RPBE": -1.04, "range": "2.09 eV, 88% of their mean size (0.52 eV without RPBE)", "signs": "agree"}, "formation_energy_eV": {"reaction": "6 CH4(g) → dmbd* + 7 H2(g)", "rev-vdW-DF2": 3.06, "r²SCAN+rVV10": 3.38, "optB88-vdW": 3.14, "RPBE": 5.47, "range": "2.41 eV, 64% of their mean size (0.32 eV without RPBE)", "signs": "agree"}, "desorption": {"about": "Whole, by detailed balance with an ideal gas, assuming that every collision sticks with no barrier, on 15 sites a nm². It may react sooner. The adsorbate's atoms vibrate harmonically on a rigid slab, with imaginary modes and those under 50 cm⁻¹ raised to that, which understates the entropy of what is loosely bound.", "°C": [200, 300, 400], "rev-vdW-DF2_zero_point_change_on_adsorbing_eV": -0.05, "free_energy_of_adsorption_at_10_Pa_eV": {"rev-vdW-DF2": [-1.38, -1.09, -0.8], "r²SCAN+rVV10": [-1.77, -1.48, -1.19], "optB88-vdW": [-1.24, -0.95, -0.66], "RPBE": [0.32, 0.62, 0.91]}, "log10_rate_constant_per_s": {"rev-vdW-DF2": [-10.8, -5.7, -2.1], "r²SCAN+rVV10": [-14.9, -9.1, -5.0], "optB88-vdW": [-9.3, -4.4, -1.1], "RPBE": [7.4, 9.3, 10.7], "range": [22.3, 18.4, 15.7], "range_without_RPBE": [5.6, 4.7, 3.9]}}, "in_rev-vdW-DF2": {"bonded": "C to 2 Ru (×2); C to 1 Ru (×2)", "bonds_to_the_slab_Å": {"C1–Ru(s)": [2.19, 2.39], "C4–Ru(s)": [2.2], "C9–Ru(s)": [2.2], "C10–Ru(s)": [2.19, 2.39]}, "own_bonds_Å": {"C1–C4": 1.45, "C4–C5": 1.52, "C4–C9": 1.48, "C9–C10": 1.45, "C9–C13": 1.52}, "bader_charge_e": -0.43, "bader_charges_e": {"C1": -0.24, "C4": -0.08, "C5": 0.03, "C9": -0.08, "C10": -0.24, "C13": 0.03}, "work_function_eV": {"clean": 5.2, "with_it": 4.22}, "d_band_centre_of_the_bonded_atoms_when_clean_eV": -1.38, "largest_move_of_a_slab_atom_Å": 0.13, "wavenumbers_cm-1": "80 97 120 173 198 227 270 324 326 350 377 451 463 473 534 683 697 708 874 942 952 964 976 986 1000 1009 1124 1165 1250 1310 1347 1354 1364 1368 1412 1423 1431 1447 2615 2630 2900 2904 2986 2993 3021 3026 3043 3044", "poses_and_their_eV_above_it_on_the_structures_mesh": [["C to 2 Ru (×2); C to 1 Ru (×2)", 0.0], ["C to 3 Ru; C to 1 Ru (×2); C to 2 Ru", 0.08], ["C to 1 Ru (×2); C to 3 Ru", 0.15], ["C to 1 Ru (×3); C to 2 Ru; H to 1 Ru", 0.16]], "structure_Å": "C1 0.00 0.00 1.79; H2 0.08 -1.00 2.22; H3 1.01 0.51 1.79; C4 -1.15 0.78 2.21; C5 -2.13 0.09 3.13; H6 -2.11 -1.00 2.97; H7 -1.87 0.29 4.18; H8 -3.16 0.43 2.97; C9 -1.14 2.26 2.21; C10 0.01 3.04 1.79; H11 1.02 2.52 1.79; H12 0.10 4.04 2.23; C13 -2.12 2.96 3.13; H14 -2.09 4.05 2.97; H15 -1.86 2.76 4.18; H16 -3.16 2.63 2.97; Ru(s) 1.27 0.15 -0.23; Ru(s) -1.41 0.15 0.12; Ru(s) -1.41 2.91 0.12; Ru(s) 1.27 2.90 -0.23"}, "run_times": ["a search for a fragment's poses with the learned potential PET-MAD (72 atoms): 369 s on 16 vCPUs (AMD EPYC).", "relaxations with a learned potential, and not DFT (72 atoms): 26 s on one shared H100.", "rev-vdW-DF2 relaxation of a slab, 6 runs (56 to 72 atoms): 27 to 261 s each on 16 vCPUs (AMD EPYC, Intel Xeon).", "rev-vdW-DF2 single point on a slab, with a search for lower electronic states, 4 runs (56 to 72 atoms): 19 to 427 s each on 16 vCPUs (AMD EPYC, Intel Xeon).", "r²SCAN+rVV10 single point on a slab, with a search for lower electronic states, 2 runs (56 to 72 atoms): 107 to 141 s each on 16 vCPUs (AMD EPYC).", "optB88-vdW single point on a slab, with a search for lower electronic states, 2 runs (56 to 72 atoms): 64 to 68 s each on 16 vCPUs (AMD EPYC, Intel Xeon).", "RPBE single point on a slab, with a search for lower electronic states, 2 runs (56 to 72 atoms): 29 to 40 s each on 16 vCPUs (AMD EPYC).", "rev-vdW-DF2 force constants of an adsorbate by finite differences in the DFT code, 3 runs (72 atoms): 363 to 730 s each on 16 vCPUs (AMD EPYC, Intel Xeon)."]}